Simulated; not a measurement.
{"formula": "Pd2Pt6Zn", "space_group": "P4_2/mnm", "property": "electric field gradients and quadrupole couplings", "method": {"name": "r²SCAN", "program": "our DFT code", "known_error": "In our tests on 74 crystals, 83 quadrupole couplings of various elements lay typically 10% from the measured ones, and within 25% four times in five, though small ones can be far off."}, "notes": ["The gradients are for atoms at rest. Vzz is the tensor's principal value of largest size. A coupling is the size of eQVzz/h, for the isotope's tabulated quadrupole moment Q (Stone, IAEA, INDC(NDS)-0833, 2021). A site's number counts its element's sites in the structure's order. The gradients are calculated with harder PAW data than usual, which can change the gradients at elements other than Pt by about a tenth.", "Spin–orbit coupling is left out, which can move the gradients at and beside Pt. In our tests it moved some heavy elements' by next to nothing, and Bi's in Bi₂Se₃ by over half."], "caution": "Some of these results are doubtful; see the notes after them.", "structure": {"cell": {"a": 8.314, "c": 3.892}, "sites": [["Pd", "4f", 0.341, 0.341, 0], ["Pt", "4g", 0.3317, 0.6683, 0], ["Pt", "8i", 0.0051, 0.3306, 0], ["Zn", "2a", 0, 0, 0]], "relaxed_in": "r²SCAN", "starting_structure": "a calculated one from the Alexandria database"}, "values": {"sites": {"Pd": {"Vzz_1e21_V_per_m2": -0.7, "asymmetry": 0.3, "isotope": "105Pd", "quadrupole_coupling_size_MHz": 11.2, "highest_NQR_line_MHz": 3.31}, "Zn": {"Vzz_1e21_V_per_m2": -0.48, "asymmetry": 0.66, "isotope": "67Zn", "quadrupole_coupling_size_MHz": 1.4, "highest_NQR_line_MHz": 0.393}}}, "ground_state": {"method": "r²SCAN", "program": "our DFT code", "energy_above_hull_meV_per_atom": 4, "magnetic_order": "none"}, "notes_on_the_results": {"notes": ["At Pt1, a coarser mesh of k-points changes the gradient by 22%.", "At Pt2, a coarser mesh of k-points changes the gradient by 10%.", "By Löwdin's projections, Pt1's d orbitals hold 9.01 electrons, and dxy + dx²−y² − (dxz + dyz)/2 − dz² is +0.12, with z along the axis of Vzz; Pt2's d orbitals hold 9.00 electrons, and dxy + dx²−y² − (dxz + dyz)/2 − dz² is +0.05, with z along the axis of Vzz. These counts move charge from anions to cations, so they compare only between sites with like neighbours, and to about 0.03 electron. A positive imbalance makes Vzz more positive, but uneven p orbitals, which aren't counted, often outweigh it.", "The gradient at Pd, Pt1 and Pt2 is what is left of large parts that cancel. In our repeats of gradients over 0.3 × 10²¹ V/m² that passed our other checks, our DFT code's and VASP's sizes differed by over a quarter at 3 of 36 sites of Pd and 12 of 55 of Pt.", "At Pd and Zn, a coarser mesh of k-points may change the gradient by up to a quarter, or by 0.04 × 10²¹ V/m² where it is small."]}, "run_times": {"this_property": ["Our DFT code, r²SCAN single point with electric field gradients, 2 runs (18 atoms, 800 eV cutoff): 42 s (350 k-points) and 88 s (704 k-points) on 16 vCPUs (Intel Xeon).", "Our DFT code, r²SCAN single point (18 atoms, 350 k-points): 28 s on 16 vCPUs (Intel Xeon).", "Together these used 42 vCPU-minutes."]}}